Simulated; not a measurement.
{"formula": "CsZn2CrBr8", "space_group": "R-3", "property": "magnetic ground state among collinear orders", "method": {"name": "r²SCAN+U+rVV10 (U = 1 eV on Cr)", "program": "dft", "known_error": "On oxides and halides with a U in our tests, it told rightly whether a magnet has a net moment or is an antiferromagnet in 158 of 184, missed measured ordered moments by 0.3 μB on average, and gave an order to 10 of 11 that really have none. Its competing phases and elements may have used any of our builds. Put on one zero, their energies agreed within 0.13 meV per atom in nine of ten, but about one magnetic run in fifty ended in another state."}, "notes": ["The moments are spins alone, and a site's is that within a sphere whose radius is about 0.4 of its atom's shortest bond.", "In our tests on five chlorides and bromides, the gap in r²SCAN with a U was up to 1.5 eV too narrow."], "caution": "Some of these results are doubtful; see the notes after them.", "values": {"magnetic_order": "ferromagnetic", "kind_of_order_is_decided_in_this_method": false, "net_moment_μB_per_formula_unit": 3.0, "magnetisation_T": 0.1, "site_moments_μB": {"Cr": 2.92}, "list_of_orders": [{"order": "parallel spins", "energy_meV_per_magnetic_atom": 0}, {"order": "spins opposed in none of the Cr–Cr pairs at 6.52 Å and all at 10.20 Å", "energy_meV_per_magnetic_atom": 0.1}, {"order": "spins opposed in 2/3 of the Cr–Cr pairs at 6.52 Å and 1/3 at 10.20 Å", "energy_meV_per_magnetic_atom": 0.3}, {"order": "spins opposed in 2/3 of the Cr–Cr pairs at 6.52 Å and 2/3 at 10.20 Å", "energy_meV_per_magnetic_atom": 0.4}]}, "structure": {"cell": {"a": 6.521, "c": 28.452}, "sites": [["Cs", "3a", 0, 0, 0], ["Zn", "6c", 0, 0, 0.2433], ["Cr", "3b", 0, 0, 0.5], ["Br", "6c", 0, 0, 0.3254], ["Br", "18f", 0.008, 0.3624, 0.2181]], "relaxed_in": "r²SCAN+U+rVV10 (U = 1 eV on Cr)", "starting_structure": "a calculated one from the Alexandria database"}, "ground_state": {"method": "r²SCAN+U+rVV10", "program": "dft", "energy_above_hull_meV_per_atom": 49}, "notes_on_the_results": {"notes": ["By their coarse meshes of k-points, the list's energies can be several meV off.", "The lowest orders that were compared lie within 1 meV per magnetic atom of each other, so in this method the crystal would order only below about 10 K, if at all, unless other pairs of spins couple more strongly.", "The crystal's relaxation moved far from the starting structure.", "The magnetic order is undecided, since the lowest states are too close to rank with confidence. One of them has opposed spins and no net moment, and the values are for another.", "This is the lowest state found from eight collinear starts. The list's distances and energies, per Cr, are from rougher runs with fewer k-points, on the structure relaxed from parallel spins. With the full k-points, and relaxed only where that promised a gain, the best other state lies 0.1 meV per Cr higher. The list leaves out the state without moments, which lies at +3082."]}}